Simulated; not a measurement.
{"formula": "Sr2Ir2Al3", "space_group": "C2/m", "property": "orbital make-up of the electronic states", "method": {"name": "r²SCAN, with Löwdin's projections of the states", "program": "our DFT code", "known_error": "In our tests on 61 crystals, our DFT code and VASP agreed within 0.05 eV on a centre and 1 point on a share nine times in ten, but another choice of orbitals often changes a share by 10 to 60% of itself, and typically moves a centre by 0.1 eV, or by 0.3 for an early metal's d and 0.7 for a metal's p."}, "notes": ["Our DFT code projects the states on free atoms' orbitals, made orthogonal by Löwdin's method, and our own script averages over energy, so counts and shares are approximate.", "A shell's centre is the mean energy of the middle 80% of its filled states, over all its element's atoms, and its marks are the means around their 10% and 90% points. Its count includes its share of the bonds, so a formally empty shell has one too.", "Energies are from the Fermi level, and states are counted down to −12 eV, or −17 for Al 3p. A shell may have gaps between its marks, so its centre is a mean and needn't be a level. Weight in a distant band can pull a mark far out, and the centre too.", "Densities of states are of both spins, and are converged to about 5%, except beside narrow peaks and in dips. Those at the Fermi level are averaged over about 0.1 eV, so beside a steep edge they take in its tail.", "The rest of the states lies in shells that aren't named, such as most elements' outer s, or in no orbital, as between the atoms. Most metals' empty p shells aren't projected on, so their neighbours' counts and shares take in part of that weight.", "The empty d shell of Sr is projected on for the shares, and not for the counts.", "The d shell of Sr is wide enough to take in part of the neighbours' states, so its weight at the Fermi level can be too high.", "These states are calculated without spin–orbit coupling, which would split Ir 5d."], "values": {"filled_shells": {"Ir 5d": {"electrons_per_atom": 8.4, "centre_eV": -2.64, "lower_mark_eV": -4.4, "upper_mark_eV": -1.3}, "Al 3p": {"electrons_per_atom": 2.3, "centre_eV": -3.09, "lower_mark_eV": -6.5, "upper_mark_eV": -0.5}}, "states_at_the_fermi_level_per_eV_per_atom": 0.51, "mean_states_per_eV_per_atom_in_ranges_from_the_fermi_level": {"−1.5 to 0 eV": 0.48, "−0.3 to 0 eV": 0.47, "0 to 0.3 eV": 0.5, "0 to 1.5 eV": 0.46}, "shares_at_the_fermi_level_percent": {"Al 3p": 38, "Sr 4d": 25, "Ir 5d": 24, "the rest": 13}, "states_at_the_fermi_level_per_eV_per_atom_of_its_element": {"Sr 4d": 0.44, "Ir 5d": 0.43, "Al 3p": 0.46}}, "structure": {"cell": {"a": 11.464, "b": 4.088, "c": 7.539, "beta": 120.26}, "sites": [["Sr", "4i", 0.3608, 0, 0.233], ["Ir", "4i", 0.3749, 0, 0.79], ["Al", "2a", 0, 0, 0], ["Al", "4i", 0.1615, 0, 0.4319]], "relaxed_in": "r²SCAN", "starting_structure": "a calculated one from the Alexandria database"}, "ground_state": {"method": "r²SCAN", "program": "our DFT code", "energy_above_hull_meV_per_atom": 21, "magnetic_order": "none"}, "notes_on_the_results": {"notes": ["Within 1.5 eV of the Fermi level the density of states, per eV and atom and averaged over about 0.1 eV, is highest (0.72) at +1.35 eV. Within 1.5 eV of the Fermi level it is lowest (0.29) at +0.90 eV."]}, "run_times": {"this_property": ["Our DFT code, r²SCAN single point with density of states, 2 runs (7 atoms, 10×10×10 k-mesh, 18×18×18 k-mesh for the density of states): 46 to 57 s each on 16 vCPUs (AMD EPYC).", "Of these, the runs added for the analysis of the shells (methods run: r²SCAN) used 12 vCPU-minutes.", "Of these, the runs added for the analysis of the Fermi level (methods run: r²SCAN) used 15 vCPU-minutes.", "A calculation may also rest on runs that weren't added for it."]}}